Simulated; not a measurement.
{"formula": "Cs2TiCl6", "space_group": "Fm-3m", "property": "orbital make-up of the electronic states", "method": {"name": "r²SCAN+rVV10, with Löwdin's projections of the states", "program": "our DFT code", "known_error": "In our tests on 61 crystals, our DFT code and VASP agreed within 0.05 eV on a centre and 1 point on a share nine times in ten, but another choice of orbitals often changes a share by 10 to 60% of itself, and typically moves a centre by 0.1 eV, or by 0.3 for an early metal's d and 0.7 for a metal's p."}, "notes": ["Our DFT code projects the states on free atoms' orbitals, made orthogonal by Löwdin's method, and our own script averages over energy, so counts and shares are approximate.", "A shell's centre is the mean energy of the middle 80% of its filled states, over all its element's atoms, and its marks are the means around their 10% and 90% points. Its count includes its share of the bonds, so a formally empty shell has one too.", "Energies are from the valence-band top, and states are counted down to −17 eV. A shell may have gaps between its marks, so its centre is a mean and needn't be a level. Weight in a distant band can pull a mark far out, and the centre too.", "The shares of the highest filled and the lowest empty state are means over any states that are degenerate with them. Those within 0.3 eV can differ, since a flatter band nearby can outweigh that state.", "The rest of the states lies in shells that aren't named, such as most elements' outer s, or in no orbital, as between the atoms. Most metals' empty p shells aren't projected on, so their neighbours' counts and shares take in part of that weight.", "The empty d shell of Cs isn't projected on, so the other atoms' shares take in part of that weight.", "These states are calculated without spin–orbit coupling, which would split Cs 5p.", "The remaining notes are on the crystal's structure and ground state.", "The gap of a halide in r²SCAN+rVV10 is typically 25 to 35% too narrow, by our tests."], "values": {"filled_shells": {"Cs 5p": {"electrons_per_atom": 6.0, "centre_eV": -5.71, "lower_mark_eV": -5.8, "upper_mark_eV": -5.1}, "Ti 3d": {"electrons_per_atom": 2.4, "centre_eV": null, "lower_mark_eV": null, "upper_mark_eV": -2.0}, "Cl 3p": {"electrons_per_atom": 5.5, "centre_eV": -1.34, "lower_mark_eV": -2.6, "upper_mark_eV": -0.2}}, "shares_within_0.3_eV_of_the_valence_band_top_percent": {"Cl 3p": 99, "the rest": 1}, "shares_within_0.3_eV_of_the_conduction_band_bottom_percent": {"Ti 3d": 81, "Cl 3p": 16, "the rest": 3}, "shares_of_the_highest_filled_state_percent": {"Cl 3p": 100}, "shares_of_the_lowest_empty_state_percent": {"Ti 3d": 83, "Cl 3p": 11, "the rest": 5}}, "structure": {"cell": {"a": 10.149}, "sites": [["Cs", "8c", 0.25, 0.25, 0.25], ["Ti", "4a", 0, 0, 0], ["Cl", "24e", 0.2318, 0, 0]], "relaxed_in": "r²SCAN+rVV10", "starting_structure": "a measured one from the Crystallography Open Database"}, "ground_state": {"method": "r²SCAN+rVV10", "program": "our DFT code", "energy_above_hull_meV_per_atom": 0, "magnetic_order": "none"}, "notes_on_the_results": {"notes": ["Part of Ti 3d lies far down, among the s bands, which pull its lower mark down to −7.9 eV, and can pull its centre too, which comes out at −2.34 eV, so neither is given as a value.", "The highest energy at which Cs 5p holds most of the states is −5.56 eV, and the next band begins 2.10 eV above that."]}, "run_times": {"this_property": ["Our DFT code, r²SCAN+rVV10 single point with density of states (9 atoms, 5×5×5 k-mesh, 10×10×10 k-mesh for the density of states): 10 s on 16 vCPUs (AMD EPYC)."]}}